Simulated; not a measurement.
{"formula": "Y3ScAg2", "space_group": "P4/mmm", "property": "magnetic moments under pressure", "method": {"name": "r²SCAN, from cells of slightly less and more volume with the shape and atoms relaxed, at 0 K", "program": "dft", "known_error": "In our tests of r²SCAN on three strongly magnetic metals, the net moment's fall with pressure was within 12% of the measured one in two of them, but three times too small in YFe₂, and in 29 crystals whose d ln m/d ln V was 1 or more, another meta-GGA found no magnetic order in half, and typically differed by a factor of two in the rest."}, "notes": ["The remaining notes are on the crystal's structure and ground state.", "r²SCAN can give a metal moments that are too large, or that the real one lacks, and can choose the wrong order."], "structure": {"cell": {"a": 3.59, "c": 12.049}, "sites": [["Y", "1a", 0, 0, 0], ["Y", "2g", 0, 0, 0.3041], ["Sc", "1d", 0.5, 0.5, 0.5], ["Ag", "2h", 0.5, 0.5, 0.1554]], "relaxed_in": "r²SCAN", "starting_structure": "a calculated one from the Alexandria database"}, "values": {"log_moment_slope_with_log_volume": -0.09, "hydrostatic_bulk_modulus_GPa": 60.1}, "ground_state": {"method": "r²SCAN", "program": "dft", "energy_above_hull_meV_per_atom": 35, "magnetic_order": "antiferromagnetic"}, "notes_on_the_results": {"notes": ["With 2% less and more volume (steps of 0.02 in ln V), and the shape and atoms relaxed, in the same magnetic order, the pressure changes by +1.25 and −1.15 GPa, which is a bulk modulus of 60.1 GPa. Each 1% of volume changes a by 0.34% and c by 0.33%.", "The integral of the spin density's size, which is 0.38 μB per atom, changes by +0.21% when squeezed and by −0.17% when stretched, so d ln m/d ln V is −0.09."]}, "run_times": {"this_property": ["r²SCAN relaxation in a fixed cell, 5 runs (12 atoms, 288 k-points, spin-polarised): from 32 s to 73 s (both of those: 2 steps) on 16 vCPUs, summing to 4.8 min."]}}